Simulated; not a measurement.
{"formula": "Na2LiMnCl6", "space_group": "P1", "property": "electric field gradients and quadrupole couplings", "method": {"name": "r²SCAN+U (U = 1.7 eV on Mn)", "program": "dft", "known_error": "In our tests on 74 crystals, none a known magnet or with a U, 83 quadrupole couplings lay typically 10% from the measured ones, but small ones can be far off, and in four salts with nearly degenerate d orbitals Fe's Mössbauer splittings were mostly 1.6 to 3 times too large."}, "notes": ["The gradients are for atoms at rest. Vzz is the tensor's principal value of largest size. A coupling is the size of eQVzz/h, for the isotope's tabulated quadrupole moment Q (Stone, IAEA, INDC(NDS)-0833, 2021). A site's number counts its element's sites in the structure's order.", "The gradients are those of the magnetic state, whose order, uneven filling of the orbitals or slight distortion can give a site a gradient or an asymmetry that the structure's symmetry forbids. Where it makes a site's atoms differ, the largest is given. An NQR line leaves out the hyperfine field of that order, which would split it.", "The remaining notes are on the crystal's structure and ground state.", "In our tests on five chlorides and bromides, the gap in r²SCAN with a U was up to 1.5 eV too narrow.", "r²SCAN+U can choose the wrong magnetic order, or give one to a crystal that really has none."], "caution": "The crystal's structure or ground state is in some doubt; see the notes after the results.", "structure": {"cell": {"a": 6.539, "b": 6.736, "c": 6.807, "alpha": 63.45, "beta": 63.41, "gamma": 61.77}, "sites": [["Na", "1a", 0, 0, 0], ["Na", "1a", 0.4796, 0.4629, 0.5337], ["Li", "1a", 0.2398, 0.1918, 0.3528], ["Mn", "1a", 0.6894, 0.6775, 0.9172], ["Cl", "1a", 0.0267, 0.7903, 0.699], ["Cl", "1a", 0.342, 0.5676, 0.1487], ["Cl", "1a", 0.4245, 0.043, 0.6604], ["Cl", "1a", 0.5807, 0.8918, 0.1628], ["Cl", "1a", 0.8057, 0.4459, 0.6937], ["Cl", "1a", 0.9245, 0.3083, 0.1988]], "relaxed_in": "r²SCAN+U (U = 1.7 eV on Mn)", "starting_structure": "a calculated one from the Alexandria database"}, "values": {"sites": {"Na1": {"Vzz_1e21_V_per_m2": 0.45, "asymmetry": 0.51, "isotope": "23Na", "quadrupole_coupling_size_MHz": 1.14, "highest_NQR_line_MHz": 0.594}, "Na2": {"Vzz_1e21_V_per_m2": 0.39, "asymmetry": 0.61, "isotope": "23Na", "quadrupole_coupling_size_MHz": 0.971, "highest_NQR_line_MHz": 0.515}, "Li": {"Vzz_1e21_V_per_m2": -0.153, "asymmetry": 0.12, "isotope": "7Li", "quadrupole_coupling_size_MHz": 0.148, "highest_NQR_line_MHz": 0.074}, "Mn": {"Vzz_1e21_V_per_m2": -2.78, "asymmetry": 0.03, "isotope": "55Mn", "quadrupole_coupling_size_MHz": 22.2, "highest_NQR_line_MHz": 6.65}, "Cl1": {"Vzz_1e21_V_per_m2": 16.7, "asymmetry": 0.16, "Vzz_axis": "towards a neighbouring Mn", "isotope": "35Cl", "quadrupole_coupling_size_MHz": 32.9, "highest_NQR_line_MHz": 16.5}, "Cl2": {"Vzz_1e21_V_per_m2": 14.4, "asymmetry": 0.22, "Vzz_axis": "towards a neighbouring Mn", "isotope": "35Cl", "quadrupole_coupling_size_MHz": 28.5, "highest_NQR_line_MHz": 14.4}, "Cl3": {"Vzz_1e21_V_per_m2": 6.46, "asymmetry": 0.31, "Vzz_axis": "towards a neighbouring Mn", "isotope": "35Cl", "quadrupole_coupling_size_MHz": 12.8, "highest_NQR_line_MHz": 6.49}, "Cl4": {"Vzz_1e21_V_per_m2": 14.6, "asymmetry": 0.1, "Vzz_axis": "towards a neighbouring Mn", "isotope": "35Cl", "quadrupole_coupling_size_MHz": 28.8, "highest_NQR_line_MHz": 14.4}, "Cl5": {"Vzz_1e21_V_per_m2": 16.2, "asymmetry": 0.13, "Vzz_axis": "towards a neighbouring Mn", "isotope": "35Cl", "quadrupole_coupling_size_MHz": 32.1, "highest_NQR_line_MHz": 16.1}, "Cl6": {"Vzz_1e21_V_per_m2": 5.86, "asymmetry": 0.35, "Vzz_axis": "at 28° to its shortest bond (to Li)", "isotope": "35Cl", "quadrupole_coupling_size_MHz": 11.6, "highest_NQR_line_MHz": 5.9}}}, "ground_state": {"method": "r²SCAN+U", "program": "dft", "energy_above_hull_meV_per_atom": 32, "magnetic_order": "ferromagnetic", "kind_of_order_is_decided_in_this_method": false}, "notes_on_the_results": {"notes": ["By Löwdin's projections, Cl1's p orbital along the axis of Vzz holds 1.67 electrons, and the two across it 1.94 each on average; Cl4's p orbital along the axis of Vzz holds 1.71 electrons, and the two across it 1.94 each on average; Cl5's p orbital along the axis of Vzz holds 1.68 electrons, and the two across it 1.94 each on average. These counts move charge from anions to cations, so they compare only between sites with like neighbours, and to about 0.03 electron. In our tests such counts followed large changes of a gradient, but not always those of about 10%.", "The remaining notes are on the crystal's structure and ground state.", "The magnetic order is undecided, since the lowest states are too close to rank with confidence.", "The gap depends on the order: in r²SCAN+U and on the same k-points, another state, with opposed spins and no net moment, has a gap that is 0.09 eV wider.", "The electrons with a U may settle in several states, and this is the lowest that a search found in this cell."]}, "run_times": {"this_property": ["r²SCAN+U single point with electric field gradients (10 atoms, 192 k-points, spin-polarised): 60 s on 16 vCPUs (Intel Xeon).", "r²SCAN+U single point (10 atoms, 192 k-points, spin-polarised): 74 s on 16 vCPUs (Intel Xeon).", "Together these used 36 vCPU-minutes."]}}